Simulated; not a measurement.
{"formula": "Ca3Co4P4", "space_group": "I-43m", "property": "magnetic moments under pressure", "method": {"name": "r²SCAN, from cells of slightly less and more volume with the shape and atoms relaxed, at 0 K", "program": "dft", "known_error": "In our tests of r²SCAN on three strongly magnetic metals, the net moment's fall with pressure was within 12% of the measured one in two of them, but three times too small in YFe₂, and in 29 crystals whose d ln m/d ln V was 1 or more, another meta-GGA found no magnetic order in half, and typically differed by a factor of two in the rest."}, "notes": ["The remaining notes are on the crystal's structure and ground state.", "r²SCAN puts the magnetic metals Cr, Fe and Co too low in energy beside many of their compounds, so one that has been made can seem unstable, most of all where that element is among its competing phases.", "r²SCAN can give a metal moments that are too large, or that the real one lacks, and can choose the wrong order."], "caution": "The crystal's structure or ground state is in some doubt; see the notes after the results.", "structure": {"cell": {"a": 6.967}, "sites": [["Ca", "6b", 0, 0.5, 0.5], ["Co", "8c", 0.1343, 0.1343, 0.1343], ["P", "8c", 0.315, 0.315, 0.315]], "relaxed_in": "r²SCAN", "starting_structure": "a calculated one from the Alexandria database"}, "values": {"log_moment_slope_with_log_volume": 0.76, "hydrostatic_bulk_modulus_GPa": 124}, "ground_state": {"method": "r²SCAN", "program": "dft", "energy_above_hull_meV_per_atom": 42, "magnetic_order": "ferromagnetic", "kind_of_order_is_decided_in_this_method": false}, "notes_on_the_results": {"notes": ["With 2% less and more volume (steps of 0.02 in ln V), and the shape and atoms relaxed, in the same magnetic order, the pressure changes by +2.59 and −2.36 GPa, which is a bulk modulus of 124 GPa.", "The integral of the spin density's size, which is 0.25 μB per atom, changes by −1.43% when squeezed and by +1.62% when stretched, so d ln m/d ln V is 0.76. The net moment changes by −0.008 and +0.013 μB per formula unit.", "The remaining notes are on the crystal's structure and ground state.", "The magnetic order is undecided, since the lowest states are too close to rank with confidence."]}, "run_times": {"this_property": ["r²SCAN relaxation in a fixed cell, 3 runs (11 atoms, 8×8×8 k-mesh, spin-polarised): from 11 s (1 step) to 23 s (3 steps) on 16 vCPUs (AMD EPYC), summing to 49 s."]}}